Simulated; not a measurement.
{"formula": "ScSb3Te6", "space_group": "R-3m", "property": "point defect", "of": {"defect": "Sb on Sc's site"}, "method": {"name": "DD-RSH-CAM supercell at one k-point, with the atoms relaxed from where r²SCAN+rVV10 left them after a search in PBEsol, and corrected for its size, with r²SCAN+rVV10's changes of energy in a larger supercell of 120 atoms", "program": "VASP 6.6.1, with our DFT code for the band gap and the permittivities, and pydefect 0.10.1 for the correction", "known_error": "This sort of defect wasn't checked systematically, but donors' levels deeper than 0.1 eV were 0.4 eV from measured ones on average, and anion vacancies' 0.2 eV; those tests had no larger supercell and no relaxation in the hybrid."}, "notes": ["Charges from +2 to 0 were calculated, in a supercell of 60 atoms whose images lie 11.5 Å apart. There, at one mean-value k-point, away from Γ, VASP relaxed ten defect structures with PBEsol, and then, with r²SCAN+rVV10, the best at each charge that the defect held. A relaxation stops, often at its first step in the second functional, once it is predicted to gain under 4 meV more in the first or 8 meV in the second, and that gain is counted. One that runs out of steps may have up to 50 meV left. The size correction (after Kumagai and Oba) uses a static permittivity of 17 to 76 by axis.", "Only the nearest neighbours are listed, so longer bonds may be left out.", "The remaining notes are on the crystal's structure and ground state.", "Without spin–orbit coupling, a narrow gap in r²SCAN+rVV10 of a compound of Sb, Te, Hg or Tl can be too wide as well as too narrow."], "caution": "Some of these results are doubtful; see the notes after them.", "values": {"host_band_gap_eV": 0.94, "stable_charges": [0], "further_charges_may_be_stable": true, "transition_levels": []}, "structure": {"cell": {"a": 8.486, "c": 31.159}, "sites": [["Sc", "6c", 0, 0, 0.3897], ["Sb", "18h", 0.166, 0.834, 0.9348], ["Te", "3a", 0, 0, 0], ["Te", "6c", 0, 0, 0.2133], ["Te", "9e", 0.5, 0, 0], ["Te", "18h", 0.1575, 0.8425, 0.5524]], "relaxed_in": "r²SCAN+rVV10", "starting_structure": "an ordered model of a disordered alloy, made by putting other elements into a structure from the Materials Project or the Crystallography Open Database and relaxing it with the learned potential PET-OMat"}, "ground_state": {"method": "r²SCAN+rVV10", "program": "our DFT code", "energy_above_hull_meV_per_atom": 8, "magnetic_order": "none"}, "notes_on_the_results": {"notes": ["VASP then relaxed the perfect cell and one of the defect's structures in DD-RSH-CAM, on the same lattice but without dispersion forces. The perfect cell's atoms moved by up to 0.07 Å, which gained 0.11 eV, and the defect's structures were given the same moves beforehand. The valence-band top is the perfect cell's highest level, moved by r²SCAN's step from its k-point to the true top. The gap of 0.94 eV is DD-RSH-CAM's by our DFT code on r²SCAN's structure, plus the 0.04 eV by which relaxing widened it at the cell's k-point. These values leave out spin–orbit coupling, which narrows the ground state's gap by 0.08 eV. DD-RSH-CAM's share of exact exchange falls from 100% at short range to 5% at long range, which is the inverse of the crystal's electronic permittivity, and is half way between at 0.4 Å.", "With r²SCAN+rVV10, VASP also relaxed the states that are stable or nearly so in a larger supercell, of 120 atoms whose images lie 16.6 Å apart, and corrected them likewise. That changed their energies by +0.16 eV at 0. DD-RSH-CAM wasn't run in that cell, and its energies at those charges are given the same changes.", "The defect is neutral at every Fermi level, with no level found in the gap. No positive state was found to be stable in the gap. No negative state was found to be stable in the gap.", "Counting from the valence-band top, the study from r²SCAN+rVV10's energies, in HSE06's gap of 1.0 eV, has no level in the gap.", "At a charge of 0, it has 6 Te at 2.88 to 3.36 Å, where Sc had 6 Te at 2.93 to 3.00 Å, and lies 0.4 Å off the site.", "The defect's own relaxation in DD-RSH-CAM gained 0.01 eV at 0.", "No run was made at a negative charge, since the search stops where PBEsol shows no level of the defect's own for more electrons, so such a state isn't ruled out."]}, "run_times": {"this_property": ["Our DFT code, r²SCAN DFPT permittivity and Born charges with their ground state (20 atoms, 108 k-points, 256-point k-mesh for the density and further k-points of its own for the field's response): 7.1 min on 16 vCPUs (AMD EPYC).", "Our DFT code, RPA@r²SCAN dielectric matrix at one q-point with its ground state (20 atoms, 1 k-point, 2,702 empty bands, 100 eV screening cutoff): 66 s on 16 vCPUs (AMD EPYC).", "Our DFT code, DD-RSH-CAM single point (20 atoms, 25 k-points): 2.6 min on 16 vCPUs (AMD EPYC).", "Our DFT code, DD-RSH-CAM's screened stand-in single point with band energies (20 atoms, 25 k-points, bands at 4 k-points): 3.3 min on 32 vCPUs (AMD EPYC).", "Our DFT code, r²SCAN single point (20 atoms, 16 k-points): 10 s on 4 vCPUs (AMD EPYC).", "Our DFT code, r²SCAN single point (20 atoms, 108 k-points): 12 s on 16 vCPUs (AMD EPYC).", "Our DFT code, r²SCAN single point with band energies, 2 runs (20 atoms, 49 k-points): 12 s (bands at 19 k-points) and 15 s (bands at 39 k-points) on 16 vCPUs (AMD EPYC).", "Our DFT code, r²SCAN single point with band energies (20 atoms, 36 k-points, bands at 4 k-points): 14 s on 4 vCPUs (AMD EPYC).", "Our DFT code, HSE06 single point with band energies (20 atoms, 25 k-points, bands at 4 k-points): 2.4 min on 32 vCPUs (AMD EPYC).", "Our DFT code, r²SCAN DFPT Γ-point phonons, permittivity and Born charges with their ground state (20 atoms, 49 k-points, 196-point k-mesh for the density and further k-points of its own for the field's response): 9.3 min on 16 vCPUs (AMD EPYC).", "pydefect, finite-size charge corrections, 3 runs: 2 to 3 s each on 4 vCPUs (AMD EPYC), summing to 7 s.", "Its runs, timed or not, include those on the perfect crystal, and the semilocal search for the defect's structures."]}}